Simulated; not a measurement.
{"formula": "BaAu5Sn2", "space_group": "Immm", "property": "Mössbauer parameters", "of": {"nucleus": "119Sn"}, "method": {"name": "r²SCAN", "program": "dft", "known_error": "In our tests its isomer shifts missed 27 measured ones by 0.12 mm/s on average, and its splittings were typically a quarter off, and too large for tin(II)."}, "notes": ["The parameters are for atoms at rest. Velocities are for the γ ray of 23.87 keV. The splitting has the sign of eQVzz, for the excited level's tabulated quadrupole moment Q of −132 mb (Stone, IAEA, INDC(NDS)-0833, 2021).", "The isomer shift is against CaSnO₃ or SnO₂, from the density at the nucleus by a straight line that is fitted to the measured shifts of 27 sites. How well it ranks similar crystals hasn't been tested.", "Spin–orbit coupling is left out, which can move the gradients at and beside Au and Sn. In our tests it moved some heavy elements' by next to nothing, and Bi's in Bi₂Se₃ by over half."], "caution": "The crystal's structure or ground state is in some doubt; see the notes after the results.", "values": {"sites": {"Sn": {"isomer_shift_mm_per_s": 1.95, "quadrupole_splitting_mm_per_s": -0.95, "Vzz_1e21_V_per_m2": 10.5, "asymmetry": 0.79, "Vzz_axis": "along a"}}}, "structure": {"cell": {"a": 4.589, "b": 7.356, "c": 11.157}, "sites": [["Ba", "2a", 0, 0, 0], ["Au", "2d", 0.5, 0, 0.5], ["Au", "8l", 0, 0.1887, 0.3712], ["Sn", "4j", 0.5, 0, 0.2555]], "relaxed_in": "r²SCAN", "starting_structure": "a calculated one from the Alexandria database"}, "ground_state": {"method": "r²SCAN", "program": "dft", "energy_above_hull_meV_per_atom": 25, "magnetic_order": "none"}, "notes_on_the_results": {"notes": ["By Löwdin's projections, Sn's valence shell holds 1.56 s and 2.96 p electrons, of which the p orbital along the axis of Vzz holds 0.95 electrons, and the two across it 1.00 each on average. These counts move charge from anions to cations, so they compare only between sites with like neighbours, and to about 0.03 electron. In our tests an imbalance of under 0.2 electron followed the gradient poorly. In a few test crystals an s electron was worth about +3.6 mm/s of shift, and a p electron −0.4.", "The remaining notes are on the crystal's structure and ground state.", "The crystal lies 25 meV per atom above another structure of this formula, one built by analogy with a form of BaAu₅Ge₂, in space group Pnma."]}, "run_times": {"this_property": ["r²SCAN single point with electric field gradients, 2 runs (8 atoms): 13 s (1,080 k-points) and 20 s (2,160 k-points) on 16 vCPUs (AMD EPYC).", "r²SCAN single point (8 atoms, 540 k-points): 39 s on 4 vCPUs (AMD EPYC).", "Together these used 11 vCPU-minutes."]}}